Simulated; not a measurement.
{"formula": "LiAgCoCl6", "space_group": "C2/c", "property": "Bader charges", "method": {"name": "r²SCAN+U (U = 2.3 eV on Co), with Bader's analysis of the density", "program": "our DFT code", "known_error": "In our tests on over 100 crystals, our DFT code's and VASP's mean charges of an element differed by 0.01 e in the median, and by about 0.3 e at most, in perchlorates, where our DFT code's match a calculation with all the electrons."}, "notes": ["Sites are numbered by element in the order of the structure's list, and are given only where an element's atoms differ by 0.05 e or more.", "A Bader charge is not an oxidation state: in a salt it's usually smaller, and in an alloy it also counts how the atoms share the space.", "Our own script averages the atoms' charges, and gives any maximum of the density on a bond between two like atoms of a non-metal or metalloid to those atoms.", "Electrons between the atoms, as in an electride, count as an atom's unless the density has a maximum there.", "The remaining notes are on the crystal's structure and ground state.", "r²SCAN+U can choose the wrong magnetic order, or give one to a crystal that really has none."], "caution": "The crystal's structure or ground state is in some doubt; see the notes after the results.", "values": {"mean_charges_e": {"Li": 0.91, "Ag": 0.91, "Co": 1.29, "Cl": -0.52}, "charges_of_unlike_sites_e": {"Cl1": -0.5, "Cl2": -0.49, "Cl3": -0.57}, "mean_basin_volumes_Å3": {"Li": 3.5, "Ag": 16.8, "Co": 10.0, "Cl": 26.5}}, "structure": {"cell": {"a": 6.135, "b": 10.985, "c": 11.261, "beta": 93.33}, "sites": [["Li", "4e", 0, 0.3509, 0.25], ["Ag", "4a", 0, 0, 0], ["Co", "4e", 0, 0.691, 0.25], ["Cl", "8f", 0.1651, 0.4786, 0.8716], ["Cl", "8f", 0.1692, 0.1539, 0.878], ["Cl", "8f", 0.2026, 0.1924, 0.3607]], "relaxed_in": "r²SCAN+U (U = 2.3 eV on Co)", "starting_structure": "a calculated one from the Alexandria database"}, "ground_state": {"method": "r²SCAN+U", "program": "our DFT code", "energy_above_hull_meV_per_atom": 90, "magnetic_order": "antiferromagnetic"}, "notes_on_the_results": {"notes": ["The remaining notes are on the crystal's structure and ground state.", "The crystal's relaxation began in space group P-31c with 18 atoms in the primitive cell, and didn't keep that symmetry.", "Against the structure on which the magnetic orders were first compared, the lowest one's relaxation strains the crystal by up to 3.2% and shifts atoms by up to 0.32 Å.", "The crystal comes out as a metal with its U, which suits insulators: a U favours moments, and an order of charges or orbitals that would open a gap can be missed."]}, "run_times": {"this_property": ["Our DFT code, r²SCAN+U single point with Bader charges (36 atoms, 128 k-points, spin-polarised): 3.5 min on 16 vCPUs (Intel Xeon)."]}}